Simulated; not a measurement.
{"formula": "Ta5Si3", "space_group": "I4/mcm", "property": "relaxed structure and ground state", "method": {"name": "r²SCAN+D4", "program": "dft", "in_general": "The crystal is relaxed with density functional theory in a plane-wave PAW code, using r²SCAN+D4, with spin. That is r²SCAN, a meta-GGA functional, with the D4 correction for dispersion forces. DFT starts from a learned potential's guess (PET-MAD or PET-OMat) where that lies near the starting structure, and from the starting structure too where the guess goes far. A few collinear magnetic orders are tried wherever a moment survives, and the relaxation keeps the starting symmetry unless such an order lowers it. All this is at 0 K, for perfectly ordered crystals, without zero-point energy, spin–orbit coupling or a Hubbard U. D4 adds an attraction between pairs of atoms, whose strength goes by their elements, their numbers of neighbours and their estimated charges, and a term for triples. For many elements the pairs' strength can change abruptly with the number of neighbours, which put steps of up to 40 meV per atom in the energies of their measured crystals as we scaled the cells. Such steps turned up with Be, Na, Mg, K, Ca, Cr, Mn, Fe, Co, Ni, Rb, Sr, Tc, Ru, Pd, In, Sn, Cs, Ba, Eu, Re, Os, Tl and Pb, though seldom with some of them. Smaller ones, of up to about 7 meV per atom, also turned up with some of the other elements, most often Mo and W."}, "structure": {"cell": {"a": 6.518, "c": 11.835}, "sites": [["Ta", "4c", 0, 0, 0], ["Ta", "16l", 0.1651, 0.6651, 0.1499], ["Si", "4a", 0, 0, 0.25], ["Si", "8h", 0.3704, 0.8704, 0]], "relaxed_in": "r²SCAN+D4", "starting_structure": "a measured one from the Crystallography Open Database", "before_relaxation": {"space_group": "I4/mcm", "cell": {"a": 6.517, "c": 11.873}, "sites": [["Ta", "4c", 0, 0, 0], ["Ta", "16l", 0.166, 0.666, 0.15], ["Si", "4a", 0, 0, 0.25], ["Si", "8h", 0.375, 0.875, 0]]}}, "values": {"volume_Å3_per_atom": 15.71, "density_g_per_cm3": 13.06, "formation_energy_eV_per_atom": -0.685, "band_gap_eV": 0.0, "magnetic_order": "none"}, "measured": ["Measured at an unlisted temperature: a = 6.517 Å and c = 11.873 Å (Planseeberichte für Pulvermetallurgie 9, 54, 1961; COD 1528331). The relaxed volume is 0.3% smaller. In the measured cell, the relaxed fractional coordinates put every atom within 0.05 Å of its measured place. One Si atom's nearest Si in the measured crystal lies at 2.30 Å, and in the relaxed one those two lie 2.39 Å apart. Either the calculation or the measurement may be at fault, since published coordinates are often much less sure than the cell."], "notes_on_the_results": {"notes": ["Relaxed Ta₅Si₃: space group I4/mcm, 16 atoms in the primitive cell, 15.71 Å³ per atom, 13.06 g/cm³", "Neighbours: Ta1 has 6 Si (4 at 2.56 and 2 at 2.96 Å) and 8 Ta at 3.01 Å. Ta2 has 5 Si (1 at 2.59, 2 at 2.62 and 2 at 2.71 Å) and 10 Ta at 2.84 to 3.44 Å. Si1 has 10 Ta (8 at 2.71 and 2 at 2.96 Å). Si2 has 1 Si at 2.39 Å and 8 Ta (2 at 2.56, 2 at 2.59 and 4 at 2.62 Å).", "Formation energy: −0.685 eV per atom, from bcc Ta (space group Im-3m) and Si (space group Fd-3m).", "Magnetism: no moments. No lower state came from starting with parallel spins.", "Band gap (r²SCAN+D4): none, so it is a metal. The density of states at the Fermi level, averaged over about 0.1 eV, is 0.33 per eV per atom."]}, "run_times": {"this_calculation": ["r²SCAN+D4 single point, 4 runs (16 atoms): from 11 s (147 k-points, light settings) to 18 s (36 k-points, spin-polarised) on 4 vCPUs (Intel Xeon), summing to 61 s.", "r²SCAN+D4 single point (16 atoms, 432 k-points): 6 s on 16 vCPUs (AMD EPYC).", "r²SCAN+D4 relaxation, 2 runs (16 atoms): 8 s (432 k-points, 3 steps) and 11 s (144 k-points, 5 steps) on 16 vCPUs (AMD EPYC).", "r²SCAN+D4 single point with band energies (16 atoms, 200 k-points, bands at 90 k-points): 9 s on 16 vCPUs (AMD EPYC).", "Together these used 13 vCPU-minutes."]}}